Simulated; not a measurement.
{"material": "In₀.₀₆₂₅Al₀.₉₃₇₅N/Al₀.₄₃₇₅Ga₀.₅₆₂₅N on GaN(0001)", "family": "junctions of wurtzite nitrides and oxides", "design": {"substrate": "GaN", "face": "0001", "first": "In0.0625Al0.9375N", "second": "Al0.4375Ga0.5625N"}, "junction": "In₀.₀₆₂₅Al₀.₉₃₇₅N/Al₀.₄₃₇₅Ga₀.₅₆₂₅N on GaN(0001)", "substrate": "GaN", "face": "0001", "method": "VASP. Each layer is strained to the substrate's lattice and relaxed in r²SCAN+rVV10. Its band edges are HSE06's, plus the shift that spin–orbit coupling gives the valence edge in r²SCAN. A superlattice of the two, relaxed in r²SCAN, lines them up. An alloy's conduction edge is the centre of its lowest unfolded valley.", "check_against_measurements": {"summary": "Against ten measured wurtzite junctions, all with GaN or ZnO as one side, changes in the barrier for holes were worse than predicting none. That comes from ScAlN on GaN, which missed a second-hand value (Jin et al., 2020, as quoted by Lonergan et al., 2026) by 0.79 eV. Our DFT code gives the same barrier within 0.01, and the cause is unchecked. Scandium was left out of these rules after that was seen. The other nine missed by 0.07 on average, where their measured barriers average only 0.11 and none is over 0.25, so they miss the bar too. Of four barriers for electrons, two came out at about half the measured value, and one at over twice it. Larger barriers are unchecked, and the gaps weren't scored.", "properties": {"barrier for electrons": {"bar": "missed, with only four measured junctions against the six needed, which were 0.18 eV off on barriers that average 0.33", "least_change_taken_as_resolved": "0.35 eV"}, "barrier for holes": {"bar": "missed, with an error in a change of 0.25 eV, or 0.09 without one junction with scandium, where predicting no change has 0.17 and the bar is half of that", "least_change_taken_as_resolved": "0.35 eV"}}, "failed": {"barrier for holes, counting one junction with scandium, which was then left out of the family": "an error in a change of 0.25 eV, against a bar of 0.09 and 0.17 for predicting no change"}}, "limits": "The atoms are at rest and the interfaces abrupt. Each layer is taken as coherent and uniform, whether or not it could be grown so. This method's gaps are mostly too small, by up to about 0.3 eV in cubic III–V compounds, 0.5 in cubic II–VI ones and 0.9 in ZnO, so it can close a narrow gap that is really open. On this polar face the layers' polarisation gives them fields. The barriers are the steps at the interfaces, without those. An alloy's small cell can split its top valence bands without any strain, which lifts its valence edge. The small cell also mixes the valleys, so the conduction edge can lie 0.3 eV above the cell's lowest level, and is then uncertain by about 0.1. The line-up is the mean over two cuts of the alloy's cell, of which the first is shown.", "definition": "A barrier is the step in energy that a carrier meets in passing from the first layer into the second, as the mean of the superlattice's two interfaces. For electrons it is the second layer's conduction edge less the first's, and for holes the first layer's valence edge less the second's.", "barriers_eV": {"HSE06": {"electrons": -0.448, "holes": -0.268}, "HSE06 with spin–orbit coupling": {"electrons": -0.448, "holes": -0.268}}, "alignment_as_calculated": "of type I, with both carriers in the second layer, though its smaller barrier is near enough to zero for the method's error to change the type", "fields_along_0001_in_the_superlattices_layers_MV_per_cm": [2.5, -2.8], "first_layer": {"material": "In0.0625Al0.9375N", "cell": "one special quasirandom structure of 32 atoms", "unstrained_a_by_Vegards_law_A": 3.129, "mean_strain_in_plane_percent": 1.69, "strain_along_growth_axis_percent": -0.89, "mean_tensile_stress_in_plane_GPa": 7.5, "mean_bond_lengths_A": {"Al–N": 1.911, "In–N": 2.098}, "band_gap_eV": {"HSE06": 4.718, "HSE06 with spin–orbit coupling": 4.718}, "HSE06_valleys_above_conduction_edge_eV": {"Γ": [0.0], "U": [1.27, 1.27, 1.27], "K": [1.58], "M": [1.94, 1.94, 1.94]}, "r2SCAN_splitting_of_top_two_valence_bands_by_strain_and_the_cells_low_symmetry_eV": 0.14, "structure_before_relaxing": {"cell_A": [[6.364, 0.0, 0.0], [-3.182, 5.511, 0.0], [0.0, 0.0, 9.933]], "symbols": ["In", "N", "Al", "N", "Al", "N", "Al", "N", "Al", "N", "Al", "N", "Al", "N", "Al", "N", "Al", "N", "Al", "N", "Al", "N", "Al", "N", "Al", "N", "Al", "N", "Al", "N", "Al", "N"], "positions_A": [[0.0, 1.837, 1.242], [0.0, 1.837, 3.104], [1.591, 0.919, 3.725], [1.591, 0.919, 0.621], [0.0, 1.837, 6.208], [0.0, 1.837, 8.071], [1.591, 0.919, 8.692], [1.591, 0.919, 5.588], [-1.591, 4.593, 1.242], [-1.591, 4.593, 3.104], [0.0, 3.674, 3.725], [0.0, 3.674, 0.621], [-1.591, 4.593, 6.208], [-1.591, 4.593, 8.071], [0.0, 3.674, 8.692], [0.0, 3.674, 5.588], [3.182, 1.837, 1.242], [3.182, 1.837, 3.104], [4.773, 0.919, 3.725], [4.773, 0.919, 0.621], [3.182, 1.837, 6.208], [3.182, 1.837, 8.071], [4.773, 0.919, 8.692], [4.773, 0.919, 5.588], [1.591, 4.593, 1.242], [1.591, 4.593, 3.104], [3.182, 3.674, 3.725], [3.182, 3.674, 0.621], [1.591, 4.593, 6.208], [1.591, 4.593, 8.071], [3.182, 3.674, 8.692], [3.182, 3.674, 5.588]]}, "structure_after_relaxing": {"cell_A": [[6.364, 0.0, 0.0], [-3.182, 5.511, 0.0], [0.0, 0.0, 9.945]], "symbols": ["In", "N", "Al", "N", "Al", "N", "Al", "N", "Al", "N", "Al", "N", "Al", "N", "Al", "N", "Al", "N", "Al", "N", "Al", "N", "Al", "N", "Al", "N", "Al", "N", "Al", "N", "Al", "N"], "positions_A": [[-0.0, 1.837, 1.216], [-0.0, 1.837, 3.35], [1.608, 0.909, 3.757], [1.719, 0.845, 0.572], [-0.0, 1.837, 6.182], [-0.0, 1.837, 8.109], [1.61, 0.907, 8.631], [1.604, 0.911, 5.653], [-1.579, 4.6, 1.208], [-1.586, 4.596, 3.134], [-0.0, 3.694, 3.757], [0.0, 3.822, 0.572], [-1.6, 4.588, 6.194], [-1.604, 4.585, 8.084], [0.0, 3.697, 8.631], [-0.0, 3.689, 5.653], [3.182, 1.823, 1.208], [3.182, 1.831, 3.134], [4.756, 0.909, 3.757], [4.645, 0.845, 0.572], [3.182, 1.847, 6.194], [3.182, 1.853, 8.084], [4.754, 0.907, 8.631], [4.76, 0.911, 5.653], [1.579, 4.6, 1.208], [1.586, 4.596, 3.134], [3.182, 3.674, 3.692], [3.182, 3.674, 0.655], [1.6, 4.588, 6.194], [1.604, 4.585, 8.084], [3.182, 3.674, 8.674], [3.182, 3.674, 5.6]]}}, "second_layer": {"material": "Al0.4375Ga0.5625N", "cell": "one special quasirandom structure of 32 atoms", "unstrained_a_by_Vegards_law_A": 3.147, "mean_strain_in_plane_percent": 1.11, "strain_along_growth_axis_percent": -0.41, "mean_tensile_stress_in_plane_GPa": 5.3, "mean_bond_lengths_A": {"Al–N": 1.905, "Ga–N": 1.956}, "band_gap_eV": {"HSE06": 4.002, "HSE06 with spin–orbit coupling": 4.003}, "HSE06_valleys_above_conduction_edge_eV": {"Γ": [0.0], "U": [1.68, 1.68, 1.68], "M": [2.38, 2.34, 2.36], "K": [2.34]}, "r2SCAN_splitting_of_top_two_valence_bands_by_strain_and_the_cells_low_symmetry_eV": 0.102, "structure_before_relaxing": {"cell_A": [[6.364, 0.0, 0.0], [-3.182, 5.511, 0.0], [0.0, 0.0, 10.111]], "symbols": ["Al", "N", "Al", "N", "Ga", "N", "Ga", "N", "Al", "N", "Al", "N", "Ga", "N", "Ga", "N", "Ga", "N", "Ga", "N", "Al", "N", "Ga", "N", "Ga", "N", "Al", "N", "Ga", "N", "Al", "N"], "positions_A": [[0.0, 1.837, 1.264], [0.0, 1.837, 3.16], [1.591, 0.919, 3.792], [1.591, 0.919, 0.632], [0.0, 1.837, 6.319], [0.0, 1.837, 8.215], [1.591, 0.919, 8.847], [1.591, 0.919, 5.687], [-1.591, 4.593, 1.264], [-1.591, 4.593, 3.16], [0.0, 3.674, 3.792], [0.0, 3.674, 0.632], [-1.591, 4.593, 6.319], [-1.591, 4.593, 8.215], [0.0, 3.674, 8.847], [0.0, 3.674, 5.687], [3.182, 1.837, 1.264], [3.182, 1.837, 3.16], [4.773, 0.919, 3.792], [4.773, 0.919, 0.632], [3.182, 1.837, 6.319], [3.182, 1.837, 8.215], [4.773, 0.919, 8.847], [4.773, 0.919, 5.687], [1.591, 4.593, 1.264], [1.591, 4.593, 3.16], [3.182, 3.674, 3.792], [3.182, 3.674, 0.632], [1.591, 4.593, 6.319], [1.591, 4.593, 8.215], [3.182, 3.674, 8.847], [3.182, 3.674, 5.687]]}, "structure_after_relaxing": {"cell_A": [[6.364, 0.0, 0.0], [-3.182, 5.511, 0.0], [0.0, 0.0, 10.137]], "symbols": ["Al", "N", "Al", "N", "Ga", "N", "Ga", "N", "Al", "N", "Al", "N", "Ga", "N", "Ga", "N", "Ga", "N", "Ga", "N", "Al", "N", "Ga", "N", "Ga", "N", "Al", "N", "Ga", "N", "Al", "N"], "positions_A": [[0.004, 1.837, 1.272], [0.036, 1.854, 3.171], [1.59, 0.916, 3.771], [1.558, 0.897, 0.693], [0.008, 1.84, 6.3], [0.004, 1.841, 8.246], [1.594, 0.918, 8.867], [1.627, 0.935, 5.672], [-1.596, 4.592, 1.271], [-1.597, 4.593, 3.182], [-0.005, 3.673, 3.758], [-0.037, 3.655, 0.704], [-1.592, 4.592, 6.301], [-1.624, 4.574, 8.258], [-0.006, 3.675, 8.879], [-0.002, 3.676, 5.651], [3.18, 1.845, 1.264], [3.147, 1.861, 3.213], [4.774, 0.922, 3.787], [4.807, 0.941, 0.676], [3.174, 1.842, 6.308], [3.175, 1.878, 8.216], [4.767, 0.924, 8.853], [4.738, 0.937, 5.739], [1.601, 4.588, 1.263], [1.597, 4.553, 3.218], [3.188, 3.675, 3.786], [3.222, 3.694, 0.616], [1.592, 4.583, 6.311], [1.621, 4.569, 8.273], [3.185, 3.67, 8.855], [3.184, 3.634, 5.678]]}}, "superlattice_before_relaxing": {"cell_A": [[6.364, 0.0, 0.0], [-3.182, 5.511, 0.0], [0.0, 0.0, 30.122]], "symbols": ["In", "N", "Al", "N", "Al", "N", "Al", "N", "Al", "N", "Al", "N", "Al", "N", "Al", "N", "Al", "N", "Al", "N", "Al", "N", "Al", "N", "Al", "N", "Al", "N", "Al", "N", "Al", "N", "In", "N", "Al", "N", "Al", "N", "Al", "N", "Al", "N", "Al", "N", "Al", "N", "Al", "N", "Al", "N", "Al", "N", "Ga", "N", "Ga", "N", "Al", "N", "Al", "N", "Ga", "N", "Ga", "N", "Ga", "N", "Ga", "N", "Al", "N", "Ga", "N", "Ga", "N", "Al", "N", "Ga", "N", "Al", "N", "Al", "N", "Al", "N", "Al", "N", "Al", "N", "Ga", "N", "Ga", "N", "Ga", "N", "Al", "N"], "positions_A": [[-0.0, 1.837, 1.216], [-0.0, 1.837, 3.35], [1.608, 0.909, 3.757], [1.719, 0.845, 0.572], [-0.0, 1.837, 6.182], [-0.0, 1.837, 8.109], [1.61, 0.907, 8.631], [1.604, 0.911, 5.653], [-1.579, 4.6, 1.208], [-1.586, 4.596, 3.134], [-0.0, 3.694, 3.757], [-0.0, 3.822, 0.572], [-1.6, 4.588, 6.194], [-1.604, 4.585, 8.084], [-0.0, 3.697, 8.631], [-0.0, 3.689, 5.653], [3.182, 1.823, 1.208], [3.182, 1.831, 3.134], [4.756, 0.909, 3.757], [4.645, 0.845, 0.572], [3.182, 1.847, 6.194], [3.182, 1.853, 8.084], [4.754, 0.907, 8.631], [4.76, 0.911, 5.653], [1.579, 4.6, 1.208], [1.586, 4.596, 3.134], [3.182, 3.674, 3.692], [3.182, 3.674, 0.655], [1.6, 4.588, 6.194], [1.604, 4.585, 8.084], [3.182, 3.674, 8.674], [3.182, 3.674, 5.6], [-0.0, 1.837, 11.161], [-0.0, 1.837, 13.295], [1.608, 0.909, 13.702], [1.719, 0.845, 10.517], [-1.579, 4.6, 11.153], [-1.586, 4.596, 13.079], [-0.0, 3.694, 13.702], [-0.0, 3.822, 10.517], [3.182, 1.823, 11.153], [3.182, 1.831, 13.079], [4.756, 0.909, 13.702], [4.645, 0.845, 10.517], [1.579, 4.6, 11.153], [1.586, 4.596, 13.079], [3.182, 3.674, 13.637], [3.182, 3.674, 10.6], [0.004, 1.837, 16.19], [0.036, 1.854, 18.088], [1.59, 0.916, 18.688], [1.558, 0.897, 15.61], [0.008, 1.84, 21.217], [0.004, 1.841, 23.163], [1.594, 0.918, 23.784], [1.627, 0.935, 20.59], [-1.596, 4.592, 16.189], [-1.597, 4.593, 18.1], [-0.005, 3.673, 18.675], [-0.037, 3.655, 15.621], [-1.592, 4.592, 21.219], [-1.624, 4.574, 23.175], [-0.006, 3.675, 23.796], [-0.002, 3.676, 20.568], [3.18, 1.845, 16.182], [3.147, 1.861, 18.13], [4.774, 0.922, 18.704], [4.807, 0.941, 15.594], [3.174, 1.842, 21.225], [3.175, 1.878, 23.134], [4.767, 0.924, 23.77], [4.738, 0.937, 20.656], [1.601, 4.588, 16.18], [1.597, 4.553, 18.135], [3.188, 3.675, 18.703], [3.222, 3.694, 15.533], [1.592, 4.583, 21.228], [1.621, 4.569, 23.191], [3.185, 3.67, 23.772], [3.184, 3.634, 20.596], [0.004, 1.837, 26.326], [0.036, 1.854, 28.225], [1.59, 0.916, 28.825], [1.558, 0.897, 25.747], [-1.596, 4.592, 26.325], [-1.597, 4.593, 28.236], [-0.005, 3.673, 28.812], [-0.037, 3.655, 25.758], [3.18, 1.845, 26.319], [3.147, 1.861, 28.267], [4.774, 0.922, 28.841], [4.807, 0.941, 25.73], [1.601, 4.588, 26.317], [1.597, 4.553, 28.272], [3.188, 3.675, 28.84], [3.222, 3.694, 25.67]]}, "superlattice_after_relaxing": {"cell_A": [[6.364, 0.0, 0.0], [-3.182, 5.511, 0.0], [0.0, 0.0, 30.122]], "symbols": ["In", "N", "Al", "N", "Al", "N", "Al", "N", "Al", "N", "Al", "N", "Al", "N", "Al", "N", "Al", "N", "Al", "N", "Al", "N", "Al", "N", "Al", "N", "Al", "N", "Al", "N", "Al", "N", "In", "N", "Al", "N", "Al", "N", "Al", "N", "Al", "N", "Al", "N", "Al", "N", "Al", "N", "Al", "N", "Al", "N", "Ga", "N", "Ga", "N", "Al", "N", "Al", "N", "Ga", "N", "Ga", "N", "Ga", "N", "Ga", "N", "Al", "N", "Ga", "N", "Ga", "N", "Al", "N", "Ga", "N", "Al", "N", "Al", "N", "Al", "N", "Al", "N", "Al", "N", "Ga", "N", "Ga", "N", "Ga", "N", "Al", "N"], "positions_A": [[0.013, 1.845, 1.232], [-0.0, 1.837, 3.357], [1.605, 0.907, 3.77], [1.721, 0.842, 0.562], [-0.002, 1.835, 6.195], [-0.002, 1.836, 8.115], [1.61, 0.907, 8.642], [1.602, 0.91, 5.659], [-1.577, 4.601, 1.213], [-1.587, 4.595, 3.137], [-0.002, 3.692, 3.77], [-0.001, 3.825, 0.56], [-1.601, 4.587, 6.207], [-1.606, 4.584, 8.09], [-0.001, 3.696, 8.642], [-0.002, 3.688, 5.659], [3.176, 1.827, 1.221], [3.176, 1.832, 3.141], [4.753, 0.907, 3.762], [4.649, 0.847, 0.631], [3.181, 1.845, 6.205], [3.182, 1.852, 8.089], [4.752, 0.906, 8.645], [4.758, 0.91, 5.655], [1.579, 4.592, 1.221], [1.583, 4.59, 3.141], [3.181, 3.673, 3.705], [3.186, 3.677, 0.649], [1.598, 4.588, 6.205], [1.604, 4.585, 8.089], [3.181, 3.673, 8.687], [3.181, 3.674, 5.607], [0.001, 1.838, 11.171], [0.002, 1.839, 13.294], [1.605, 0.904, 13.712], [1.719, 0.845, 10.521], [-1.578, 4.6, 11.16], [-1.584, 4.596, 13.077], [-0.005, 3.694, 13.714], [0.0, 3.822, 10.52], [3.181, 1.822, 11.166], [3.18, 1.83, 13.088], [4.759, 0.91, 13.707], [4.644, 0.844, 10.525], [1.577, 4.599, 11.166], [1.584, 4.594, 13.089], [3.186, 3.677, 13.645], [3.181, 3.673, 10.606], [0.004, 1.838, 16.158], [0.036, 1.855, 18.072], [1.588, 0.917, 18.677], [1.569, 0.887, 15.604], [0.008, 1.84, 21.205], [0.004, 1.841, 23.156], [1.594, 0.919, 23.773], [1.626, 0.937, 20.583], [-1.594, 4.592, 16.195], [-1.597, 4.592, 18.104], [-0.006, 3.67, 18.666], [-0.038, 3.671, 15.608], [-1.591, 4.594, 21.204], [-1.623, 4.576, 23.167], [-0.006, 3.675, 23.783], [-0.003, 3.674, 20.562], [3.179, 1.844, 16.185], [3.147, 1.862, 18.134], [4.778, 0.924, 18.692], [4.794, 0.93, 15.593], [3.174, 1.841, 21.213], [3.175, 1.877, 23.126], [4.769, 0.925, 23.76], [4.738, 0.938, 20.651], [1.597, 4.587, 16.19], [1.597, 4.552, 18.142], [3.188, 3.674, 18.7], [3.222, 3.697, 15.547], [1.59, 4.583, 21.215], [1.621, 4.57, 23.184], [3.186, 3.671, 23.752], [3.184, 3.634, 20.594], [0.006, 1.84, 26.328], [0.038, 1.858, 28.244], [1.609, 0.903, 28.799], [1.557, 0.9, 25.745], [-1.599, 4.589, 26.304], [-1.602, 4.587, 28.213], [-0.004, 3.698, 28.796], [-0.036, 3.654, 25.751], [3.182, 1.853, 26.303], [3.149, 1.873, 28.255], [4.759, 0.91, 28.814], [4.81, 0.943, 25.729], [1.606, 4.585, 26.295], [1.606, 4.546, 28.251], [3.191, 3.68, 28.844], [3.224, 3.695, 25.649]]}, "run_times": ["r²SCAN+rVV10 relaxation of a strained layer in VASP, 2 runs (32 atoms): 1,260 to 1,321 s each on 16 vCPUs (Intel Xeon).", "r²SCAN and HSE06 levels of a strained layer in VASP, 2 runs (32 atoms): 940 to 2,213 s each on 16 vCPUs (AMD EPYC).", "r²SCAN levels of a strained layer, without and with spin–orbit coupling, in VASP, 2 runs (32 atoms): 474 to 656 s each on 16 vCPUs (AMD EPYC, Intel Xeon).", "r²SCAN relaxation of the superlattice in VASP, 2 runs (96 atoms): 834 to 1,282 s each on 60 vCPUs (AMD EPYC, Intel Xeon)."]}